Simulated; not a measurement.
{"formula": "CsCdP3O9", "space_group": "Pnma", "property": "point defect", "of": {"defect": "Li on Cd's site"}, "method": {"name": "r²SCAN supercell at one k-point, searched from several starting structures in PBEsol, relaxed in VASP, given its energies by single points in our DFT code, corrected for its size, and set against HSE06's band edges", "program": "VASP 6.6.1 for the supercells' structures, with our DFT code for their energies, our DFT code for the band edges and the permittivity, and pydefect 0.10.1 for the correction", "known_error": "Twenty-four acceptors' levels were 0.26 eV from measured ones on average, and mostly too deep, and localised holes were up to 0.8 eV too deep; formation energies were 0.5 eV off for Schottky and Frenkel pairs, nearly all in halides, and a like calculation of neutral oxygen vacancies was 0.8 eV off. All those tests but the oxygen vacancies' had VASP's energies for the supercells, and not our DFT code's. The cells weren't relaxed again in our DFT code, which would usually change the energies only slightly. A capture's relaxation and emission peak are more sensitive to that."}, "notes": ["Charges from +3 to −1 were calculated, in a supercell of 112 atoms whose images lie 12.2 Å apart. There, at one mean-value k-point, away from Γ, VASP relaxed 17 defect structures with PBEsol, and then, with r²SCAN, the best at each charge that the defect held. A relaxation stops, often at its first step in the second functional, once it is predicted to gain under 4 meV more in the first or 8 meV in the second, and that gain is counted. One that runs out of steps may have up to 50 meV left. The size correction (after Kumagai and Oba) uses a static permittivity of 5.2 to 6.8 by axis.", "The remaining notes are on the crystal's structure and ground state.", "The gap in r²SCAN is typically 20 to 30% too narrow, by our tests."], "caution": "Some of these results are doubtful; see the notes after them.", "structure": {"cell": {"a": 9.622, "b": 7.533, "c": 12.69}, "sites": [["Cs", "4c", 0.1141, 0.25, 0.0838], ["Cd", "4c", 0.4857, 0.25, 0.7212], ["P", "4c", 0.2042, 0.25, 0.5412], ["P", "8d", 0.2479, 0.0517, 0.3506], ["O", "4c", 0.0966, 0.25, 0.6237], ["O", "4c", 0.293, 0.25, 0.3159], ["O", "4c", 0.3553, 0.25, 0.5681], ["O", "8d", 0.121, 0.049, 0.8679], ["O", "8d", 0.1431, 0.5143, 0.2744], ["O", "8d", 0.1735, 0.0852, 0.4624]], "relaxed_in": "r²SCAN", "starting_structure": "a measured one from the Crystallography Open Database"}, "values": {"host_band_gap_eV": 6.42, "stable_charges": [0, -1], "further_charges_may_be_stable": true, "transition_levels": [{"charges": "0/-1", "above_valence_band_eV": 1.96, "below_conduction_band_eV": 4.46, "kind": "hole localised at the defect"}], "formation_energy_with_fermi_level_at_valence_band_top_eV": {"0": 1.27, "-1": 3.23}, "formation_energy_with_fermi_level_in_mid_gap_eV": 0.02, "growth_for_these_energies": {"favours_the_defect": "most", "chemical_potentials_from_elements_at_0_K_eV": {"Li": -4.36, "Cd": -3.76}, "in_equilibrium_with": ["O₂ gas at 1000 K and 1 bar", "solid CdP₄O₁₁ from the Materials Project", "solid Cs₂P₄O₁₁ from our own calculations", "solid CsLiP₂O₆ from the Materials Project"]}, "unpaired_electrons": {"0": 1, "-1": 0}, "capture_of_a_carrier": {"charge_before": 0, "captures": "electron", "zero_phonon_line_eV": 4.46, "relaxation_energy_eV": 1.53, "mean_phonon_energy_meV": 94, "huang_rhys_factor": 16.4, "classical_barrier_to_nonradiative_capture_eV": 1.41, "emission_peak_if_radiative_eV": 2.93, "emission_width_at_300_K_eV": 0.92}}, "ground_state": {"method": "r²SCAN", "program": "our DFT code", "energy_above_hull_meV_per_atom": 0, "magnetic_order": "none"}, "notes_on_the_results": {"notes": ["Aligned by the mean electrostatic potential, HSE06's valence-band top lies 0.84 eV below r²SCAN's, and its conduction-band bottom 0.32 eV above r²SCAN's, whose gap is 5.26 eV with the supercell's settings. Unless it is said below, a deep level stays put while those edges move, so its depth changes by that edge's shift.", "The formation energies and levels are from single points in our DFT code with r²SCAN, at the same k-point, on the structures that VASP relaxed: the perfect cell's and the defect's at charges of +3, +1, 0 and −1, and also as the trapped hole distorts it. The elements' energies are our DFT code's too, as the chemical potentials are. The structures, the spins, the orbitals that decide which states count and the relaxation that follows a capture are VASP's. So are r²SCAN's own gap and band edges above, and the energy by which the perfect crystal traps a carrier, which therefore compares only roughly with the energies here. Any other structure's energy is VASP's, plus the two codes' difference at the nearest of those charges.", "At the level (0/−1) the hole is localised on a single O (one with 1 Li and 1 P neighbours). Its energy is taken from the orbital that it empties, in the distorted cell with that orbital filled, since r²SCAN would spread it out, and moves with the valence-band top from r²SCAN to HSE06. It isn't known whether the defect can turn positive, since no starting structure put a second hole into the first one's distortion.", "At a charge of −1, it has 6 O at 2.17 to 2.32 Å, where Cd had 6 O at 2.24 to 2.31 Å. At a charge of 0 the defect has the localised hole. 76% of its orbital is on one O, with 19% on another O nearby. The first O's bond to P, of 1.46 Å, lengthens by 0.07 Å, and its bond to Li, of 2.19 Å, lengthens by 0.42 Å.", "At a charge of 0 the defect can capture an electron from the conduction-band bottom, which frees 4.46 eV. The atoms then move, by 3.6 amu^½ Å in mass-weighted distance, and give 1.53 eV to phonons, so the emission peaks at 2.93 eV. Of that relaxation, 0.38 eV is the correction for the cell's size, mostly for the ions' polarisation beyond it. The motion and its forces are only those within the cell. By the forces that set off that motion, the phonons' mean energy is 94 meV, and so the Huang–Rhys factor is 16. That makes the band 0.89 eV wide at half its height in the cold, and 0.92 eV at 300 K. The two states' parabolas cross 1.4 eV up, which is the classical barrier to capture without light. Any error in HSE06's gap passes into these energies. Stiff modes rule the phonons' mean energy, so the Huang–Rhys factor is a lower bound. The electron is taken from its band's edge, though by this method it first traps itself in this crystal, by 0.84 eV, which would lower the zero-phonon line by as much. In our tests in GaN, this method's emission peaks were 0.15 to 0.9 eV too low.", "These further numbers aren't settled. A state at a charge of +2 isn't counted, since some of the charge is in a band. If it is counted, then by r²SCAN's own states, at +3, +2, +1, 0 and −1, without the trapped one, (+2/0) lies 0.01 eV above the valence-band top. A carrier in a wide orbital is counted from its band edge there, and moves with it from r²SCAN to HSE06. The energy of so spread a hole depends on the cell. At its one k-point, the perfect crystal's highest filled level lies 0.14 eV below the valence-band top.", "By this method a hole also traps itself in the perfect crystal, by 0.93 eV, so no more than the rest of its depth binds it to the defect.", "O₂ is taken as no richer than at 1000 K and 1 bar, and all else is at 0 K. With the Fermi level less than 3.19 eV below the conduction-band bottom its energy is below zero, so it would form until it had pushed the Fermi level back.", "Only the nearest neighbours are listed, so longer bonds may be left out. HSE06 often makes so wide a gap too narrow, by a few tenths of an eV or, in the widest, by over 2 eV, so levels may lie further from one edge or both than is given, and one just inside the true gap may be missed. The edges' error also passes into the formation energies of charged states, and of those with a shallow or localised carrier."]}, "run_times": {"this_property": ["Our DFT code, r²SCAN single point (56 atoms, 12 k-points): 29 s on 4 vCPUs (AMD EPYC).", "Our DFT code, HSE06 single point with band energies (56 atoms, 8 k-points, bands at 1 k-point): 3.2 min on 32 vCPUs (AMD EPYC).", "Our DFT code, r²SCAN single point with band energies (56 atoms, 24 k-points, bands at 4 k-points): 18 s on 16 vCPUs (AMD EPYC).", "Our DFT code, r²SCAN DFPT Γ-point phonons, permittivity and Born charges with their ground state (56 atoms, 12 k-points, further k-points of its own for the field's response): 4.2 min on 16 vCPUs (AMD EPYC).", "pydefect, finite-size charge corrections, 29 runs: 2 to 6 s each on 4 vCPUs, summing to 75 s.", "Our DFT code, r²SCAN single point, 6 runs (112 atoms, 1 k-point): from 47 s to 8.0 min (spin-polarised, charged cell) on 4 vCPUs (Intel Xeon), summing to 21 min.", "Our DFT code, r²SCAN single point with band energies (56 atoms, 24 k-points, bands at 12 k-points): 2.5 min on 4 vCPUs (Intel Xeon).", "Its runs, timed or not, include those on the perfect crystal, and any on an element, but not those behind its hull of competing phases."]}}